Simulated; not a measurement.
{"step": "Al(CH3CH(CH2)CH3)Br2* → AlBr2* + CH3CH(CH2)CH3*", "abbreviations": {"CH3CH(CH2)CH3": "isobutyl, C4H9"}, "face": "Al₃Sc(111)", "about": "Part of a network of reactions for the thermal atomic layer deposition of Al3Sc on itself. The slab was cut from the crystal at rev-vdW-DF2's lattice (a = 4.094 Å), and is 7.3 Å thick, with its lowest 50% of atoms held and Al and Sc outermost. In rev-vdW-DF2 it had the lowest surface energy of 9 endings of 5 low-index faces that aren't polar, each in its smallest cell, at chemical potentials midway between those of the film's equilibria with its two neighbouring solids. In rev-vdW-DF2's tests of this slab with Cl, CO and an adatom, a finer k-mesh than the energies' moved an energy of adsorption by up to 0.03 eV (2.3%), a wider cell (where the site was the same) by 0.04 eV (2.8%), and more held layers by 0.11 eV (7.6%), where the percentages are of those energies' mean size.", "method": "Plane-wave PAW DFT in our DFT code. rev-vdW-DF2 made the structures and vibrations, from starts that learned potentials proposed, and r²SCAN+rVV10, optB88-vdW and RPBE are single points on those structures. optB88-vdW is close kin to rev-vdW-DF2, so their agreement shows little, and RPBE has no dispersion, so it binds large fragments too weakly. A star marks what is adsorbed. Each fragment is alone in its cell on a clean face, where a film that grows is crowded and rough. Energies are electronic, with no zero-point energy unless they say so. The slab is Al48Sc16, with its lowest 32 atoms held, in a cell of 1.16 nm² by 27.5 Å, with a dipole correction. Its k-mesh is 2×2 shifted for structures and 3×3 shifted for energies, which are extrapolated from a Gaussian smearing of 0.2 eV. Each energy had a search for lower electronic states. rev-vdW-DF2's also tested for a magnet, and the other methods have spin only where it found one. Wavenumbers are with the slab held still, so by the reduced mass the stretch of a bond to one of its atoms is too low, by up to about half where that atom is much the lighter. Reactants and products are each at their lowest found, and apart, from runs that aren't among those timed here. Free molecules and solids were relaxed in rev-vdW-DF2 too, in cells and meshes of their own, and each method has one cutoff for them and the slab. Atoms count as bonded within 1.22 times the sum of their covalent radii plus 0.1 Å, and hollows of different stacking aren't told apart.", "search": "The learned potential PET-MAD began 18 scans and 40 guesses with the bonds half made, and refined the lowest, which it also tried at 24 other places. Another learned potential climbed from 32 copies of the lowest tops. DFT tried 4 of the lowest paths, and a lower one may exist. Moves between sites and conformers are taken to be faster than the step. One calculator jumped between all these structures, which is the likely cause of any warning on its trajectory's energy.", "known_errors": ["Against 15 barriers of small molecules on Ru, Rh, Ir and NiAl, derived from measurements (three are those of functionals that match molecular beams, one of them RPBE), the mean absolute error was 0.41 eV (46% of the mean size) in rev-vdW-DF2, 0.50 (55%) in r²SCAN+rVV10, 0.35 (39%) in optB88-vdW and 0.16 (18%) in RPBE. On average rev-vdW-DF2 put the 7 from the gas 0.56 eV (77%) too low, the 5 splittings on the surface 0.29 eV (31%) too low and the 3 recombinations 0.28 eV (22%) too high. In rev-vdW-DF2, 29 differences between them of over 0.2 eV (0.87 on average) were 58% off, and 86% had the right sign. So rev-vdW-DF2 missed our pass mark (0.2 eV and 25%, with differences under 50% off and 85% right in sign). RPBE met it. Trends between faces are barely tested. No measured case had a halogen, a precursor or a large ligand, or was on Mo or a silicide.", "In all 26 whole reactions that were checked against tabulated enthalpies (of metal halides, carbonyls and RuO₄), all four methods put the way from the gaseous precursor to the film too far uphill, by a mean 1.6 to 1.9 eV a molecule (47% to 57% of the mean size). Their spread doesn't show this error, and how it's shared among the steps is unknown.", "A random 162 steps were searched again on PET-MAD alone, about three times as hard and from another seed. In rev-vdW-DF2 its top was over 0.1 eV lower (about 14% of a typical barrier) in 24, and that much higher in 11. Only 10 of the lower ones were converged saddles that lead to the products, and those were at most 0.5 eV lower.", "As a test of the program alone, VASP made r²SCAN+rVV10 single points on the same structures for 1099 steps of smaller fragments without spin. Its barriers differed from our DFT code's by a mean 0.004 eV (0.6% of their mean size), and by at most 0.03."], "outcome": "The top is a saddle that was converged on DFT's forces, with a negative curvature along its mode. DFT relaxations from its two sides gave the structures before and after it. Those could stop at 0.05 eV/Å, so either may be a shelf and no true minimum.", "top_above_the_reactants_eV": {"rev-vdW-DF2": 1.06, "r²SCAN+rVV10": 1.06, "optB88-vdW": 1.08, "RPBE": 1.05, "range": "0.03 eV, 3% of their mean size (0.02 eV without RPBE)"}, "top_above_the_free_molecule_eV": {"rev-vdW-DF2": -1.06, "r²SCAN+rVV10": -1.09, "optB88-vdW": -1.12, "RPBE": 0.3, "range": "1.42 eV, 159% of their mean size (0.06 eV without RPBE)", "signs": "differ, but only by RPBE's"}, "reaction_energy_eV": {"rev-vdW-DF2": 0.39, "r²SCAN+rVV10": 0.32, "optB88-vdW": 0.45, "RPBE": 0.32, "range": "0.13 eV, 35% of their mean size (0.13 eV without RPBE)", "signs": "agree"}, "rates": {"about": "By transition-state theory, at kT/h over the highest in free energy of the top and the two sides, with no tunnelling, diffusion or count of equivalent paths. Where two fragments meet, a constant is per site, and is to be multiplied by both coverages. The adsorbate's atoms vibrate harmonically on a rigid slab, with imaginary modes and those under 50 cm⁻¹ raised to that, which understates the entropy of what is loosely bound.", "°C": [200, 300, 400], "forward": {"rev-vdW-DF2_zero_point_change_to_the_top_eV": -0.01, "rev-vdW-DF2_prefactor_over_the_top_at_300_°C_per_s": "1.3e+12", "log10_rate_constant_per_s": {"rev-vdW-DF2": [1.0, 2.9, 4.3], "r²SCAN+rVV10": [0.9, 2.9, 4.2], "optB88-vdW": [0.8, 2.7, 4.1], "RPBE": [1.0, 3.0, 4.3], "range": [0.2, 0.3, 0.2], "range_without_RPBE": [0.2, 0.2, 0.2]}}, "backward": {"rev-vdW-DF2_zero_point_change_to_the_top_eV": -0.01, "rev-vdW-DF2_prefactor_over_the_top_at_300_°C_per_s": "1.7e+12", "log10_rate_constant_per_s": {"rev-vdW-DF2": [5.2, 6.4, 7.3], "r²SCAN+rVV10": [4.4, 5.8, 6.8], "optB88-vdW": [5.7, 6.8, 7.7], "RPBE": [4.6, 5.9, 6.9], "range": [1.3, 1.0, 0.9], "range_without_RPBE": [1.3, 1.0, 0.9]}}, "from_the_gas": {"about": "Of an ideal gas that is trapped at every collision, and then either leaves or takes this step, on 15 sites a nm².", "collisions_per_site_and_s_at_10_Pa": [5200.0, 4700.0, 4300.0], "log10_chance_per_collision": {"rev-vdW-DF2": [0.0, 0.0, 0.0], "r²SCAN+rVV10": [0.0, 0.0, 0.0], "optB88-vdW": [0.0, 0.0, 0.0], "RPBE": [-9.3, -8.6, -8.1], "range": [9.3, 8.6, 8.1], "range_without_RPBE": [0.0, 0.0, 0.0]}}}, "in_rev-vdW-DF2": {"apart": {"Al(CH3CH(CH2)CH3)Br2*": "Al to 2 Al and 1 Sc; Br to 1 Al and 1 Sc; Br to 1 Sc", "AlBr2*": "Al to 2 Al and 1 Sc; Br to 1 Sc", "CH3CH(CH2)CH3*": "C to 1 Al and 1 Sc; C to 1 Sc; H to 1 Sc"}, "along_the_path": {"before": {"eV_against_the_top_on_the_structures_mesh": -0.95, "parting_Al1–C4_Å": 1.98, "bonded": "Al to 2 Al and 1 Sc; Br to 1 Sc (×2)"}, "top": {"eV_against_the_top_on_the_structures_mesh": 0.0, "parting_Al1–C4_Å": 2.79, "bonded": "Al to 2 Al and 1 Sc; Br to 1 Sc; C to 1 Al; H to 1 Sc"}, "after": {"eV_against_the_top_on_the_structures_mesh": -0.33, "parting_Al1–C4_Å": 4.18, "bonded": "Al to 2 Al and 1 Sc; Br to 1 Sc; C to 1 Al; H to 1 Sc"}}, "at_the_top": {"bonds_to_the_slab_Å": {"Al1–Al(s)": [2.6, 3.05], "Al1–Sc(s)": [2.87], "Br3–Sc(s)": [2.9], "C4–Al(s)": [2.1], "H12–Sc(s)": [2.23]}, "own_bonds_Å": {"Al1–Br2": 2.29, "Al1–Br3": 2.4, "C4–C7": 1.54, "C7–C9": 1.53, "C7–C13": 1.53}, "bader_charge_e": -1.3, "bader_charges_e": {"Al1": 0.98, "Br2": -0.76, "Br3": -0.77, "C4": -0.65, "C7": 0.09, "C9": -0.03, "C13": 0.02}, "work_function_eV": {"clean": 4.43, "with_it": 4.46}, "d_band_centre_of_the_bonded_atoms_when_clean_eV": 1.95, "largest_move_of_a_slab_atom_Å": 0.42, "wavenumbers_cm-1": "121i 22 32 44 50 67 83 89 104 124 146 178 223 254 307 314 395 401 422 510 553 809 882 916 947 976 1046 1122 1152 1174 1282 1302 1315 1359 1371 1415 1440 1444 1476 2763 2830 2852 2897 2928 2932 2990 2995 3008", "structure_Å": "Al1 0.00 0.00 2.11; Br2 -1.38 0.32 3.90; Br3 2.30 0.34 2.70; C4 0.39 -2.74 2.51; H5 0.73 -1.86 3.10; H6 1.30 -3.37 2.54; C7 -0.73 -3.41 3.32; H8 -1.62 -2.74 3.30; C9 -1.15 -4.76 2.75; H10 -0.28 -5.37 2.44; H11 -1.73 -5.36 3.47; H12 -1.87 -4.61 1.91; C13 -0.29 -3.56 4.78; H14 -1.10 -3.98 5.40; H15 -0.01 -2.59 5.21; H16 0.58 -4.23 4.86; Sc(s) 1.77 0.06 -0.14; Al(s) -1.19 -0.03 -0.20; Al(s) 0.29 -2.52 0.42; Sc(s) -1.17 -5.01 -0.17"}}, "notes": ["No barrier was sought between the gas and its adsorbed state."], "run_times": ["a search for a fragment's poses with the learned potential PET-MAD (80 atoms): 696 s on 16 vCPUs (AMD EPYC).", "a search for a step's saddles with the learned potential PET-MAD (80 atoms): 1,275 s on 16 vCPUs (AMD EPYC).", "rev-vdW-DF2 search for a saddle and its ends in our DFT code, with the learned potential PET-MAD choosing the steps, 2 runs (80 atoms): 1,061 to 1,189 s each on 16 vCPUs (AMD EPYC, Intel Xeon).", "rev-vdW-DF2 relaxation of a slab in our DFT code (64 atoms): 17 s on 16 vCPUs (AMD EPYC).", "rev-vdW-DF2 single point on a slab in our DFT code, with a search for lower electronic states, 3 runs (64 to 80 atoms): 16 to 152 s each on 16 vCPUs (AMD EPYC).", "r²SCAN+rVV10 single point on a slab in our DFT code, with a search for lower electronic states, 2 runs (64 to 80 atoms): 87 to 114 s each on 16 vCPUs (AMD EPYC).", "optB88-vdW single point on a slab in our DFT code, with a search for lower electronic states, 2 runs (64 to 80 atoms): 23 to 51 s each on 16 vCPUs (AMD EPYC, Intel Xeon).", "RPBE single point on a slab in our DFT code, with a search for lower electronic states, 2 runs (64 to 80 atoms): 19 to 29 s each on 16 vCPUs (AMD EPYC).", "searches for saddles and their ends with a learned potential, and not DFT (80 atoms): 8 s on one shared H100.", "rev-vdW-DF2 force constants of an adsorbate by finite differences in our DFT code, 3 runs (80 atoms): 405 to 699 s each on 16 vCPUs (AMD EPYC, Intel Xeon)."]}